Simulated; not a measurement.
{"formula": "Cu2MnAl", "space_group": "Fm-3m", "property": "formation and cohesive energy", "units": {"formation energy": "eV per atom", "cohesive energy": "eV per atom"}, "notes": ["The measured volume is a single paper's, mostly at room temperature, and other papers' can differ from it by 1 or 2%.", "These energies are for 0 K, without zero-point motion, and without spin–orbit coupling unless their method names it.", "The starting structure is a measured one from the Crystallography Open Database, with 4 atoms in the primitive cell.", "Each ground state has the lowest of a few collinear magnetic orders, which needn't be the real crystal's.", "A method without structure_from relaxed the crystal itself. Its time sums all of its runs on this crystal, with any search of magnetic orders. A method with structure_from starts from that ground state, whose runs its time leaves out, and so does one with relaxed_again_from, which then relaxes the crystal by its own method. Runs on elements and free atoms, which many crystals share, are mostly left out too. Machines differ, so like runs' times can differ severalfold. K-points are counted before symmetry."], "calculated": {"learned potentials": [{"method": "MACE-MPA-0 (a learned potential that was trained on PBE), at its own relaxed structure and not DFT's", "program": "UPET 0.3.1; MACE 0.3.16; ASE 3.30", "values": {"formation energy": -0.124}, "vCPU_hours": 0.71, "longest_run": "The learned potentials MACE-MPA-0, PET-MAD, PET-OMat and PET-OMATPES, relaxation in each (40 atoms): 49 s on 4 vCPUs (Intel Xeon)", "time_is_shared_with": ["PET-OMATPES", "PET-OMat"]}, {"method": "PET-OMat (a learned potential that was trained on PBE), at its own relaxed structure and not DFT's", "program": "UPET 0.3.1; MACE 0.3.16; ASE 3.30", "values": {"formation energy": -0.125}, "vCPU_hours": 0.71, "longest_run": "The learned potentials MACE-MPA-0, PET-MAD, PET-OMat and PET-OMATPES, relaxation in each (40 atoms): 49 s on 4 vCPUs (Intel Xeon)", "time_is_shared_with": ["PET-OMATPES", "MACE-MPA-0"]}, {"method": "PET-OMATPES (a learned potential that was trained on r²SCAN), at its own relaxed structure and not DFT's", "program": "UPET 0.3.1; MACE 0.3.16; ASE 3.30", "notes": ["In our tests against r²SCAN, PET-OMATPES's formation energies were typically 0.05 eV too low for each Mn (with a scatter of 0.07)."], "values": {"formation energy": -0.266}, "vCPU_hours": 0.71, "longest_run": "The learned potentials MACE-MPA-0, PET-MAD, PET-OMat and PET-OMATPES, relaxation in each (40 atoms): 49 s on 4 vCPUs (Intel Xeon)", "time_is_shared_with": ["PET-OMat", "MACE-MPA-0"]}], "the local density approximation": [{"method": "LDA", "program": "our DFT code", "notes": ["Its PAW files were made for PBE, and in tests two programs' LDA formation energies typically differed by 0.01 eV per atom, and by 0.02 in oxides."], "values": {"formation energy": -0.024}, "volume_above_measured_percent": -9.2, "magnetic_order": "ferromagnetic", "vCPU_hours": 0.092, "longest_run": "Our DFT code, LDA single point (16 atoms, 216 k-points, spin-polarised, light settings): 12 s on 4 vCPUs (AMD EPYC)"}], "GGAs": [{"method": "AM05", "program": "VASP 6.6.1", "values": {"formation energy": -0.096}, "volume_above_measured_percent": -5.3, "magnetic_order": "ferromagnetic", "notes_on_the_results": {"notes": ["Its formation energy is from fcc Cu (space group Fm-3m), fcc Mn (space group Fm-3m, not its usual form) and fcc Al (space group Fm-3m)."]}}, {"method": "BLYP", "program": "our DFT code", "values": {"formation energy": -0.117}, "volume_above_measured_percent": 3.4, "magnetic_order": "ferromagnetic", "vCPU_hours": 0.41, "longest_run": "Our DFT code, BLYP relaxation (16 atoms, 384 k-points, spin-polarised, 6 steps): 43 s on 16 vCPUs (AMD EPYC)"}, {"method": "PBE", "program": "VASP 6.6.1", "values": {"formation energy": -0.119}, "volume_above_measured_percent": -0.7, "magnetic_order": "ferromagnetic"}, {"method": "PBE", "program": "our DFT code", "values": {"formation energy": -0.118}, "volume_above_measured_percent": -1.0, "magnetic_order": "ferromagnetic", "vCPU_hours": 0.13, "longest_run": "Our DFT code, PBE single point with band energies (4 atoms, 16×16×16 k-mesh, bands at 145 k-points, spin-polarised): 12 s on 4 vCPUs (AMD EPYC)"}, {"method": "PBEsol", "program": "our DFT code", "values": {"formation energy": -0.079}, "volume_above_measured_percent": -5.4, "magnetic_order": "ferromagnetic", "vCPU_hours": 0.11, "longest_run": "Our DFT code, PBEsol single point (16 atoms, 216 k-points, spin-polarised, light settings): 14 s on 4 vCPUs (AMD EPYC)"}, {"method": "PBEsol", "program": "VASP 6.6.1", "values": {"formation energy": -0.08}, "volume_above_measured_percent": -5.2, "magnetic_order": "ferromagnetic"}, {"method": "revPBE", "program": "our DFT code", "values": {"formation energy": -0.143}, "volume_above_measured_percent": 1.6, "magnetic_order": "ferromagnetic", "vCPU_hours": 0.14, "longest_run": "Our DFT code, revPBE relaxation (8 atoms, 392 k-points, spin-polarised, 6 steps): 13 s on 4 vCPUs (AMD EPYC)"}, {"method": "RPBE", "program": "our DFT code", "values": {"formation energy": -0.153}, "volume_above_measured_percent": 2.5, "magnetic_order": "ferromagnetic", "vCPU_hours": 0.13, "longest_run": "Our DFT code, RPBE relaxation (8 atoms, 392 k-points, spin-polarised, 6 steps): 12 s on 4 vCPUs (AMD EPYC)"}], "GGAs with dispersion forces": [{"method": "BEEF-vdW", "program": "VASP 6.6.1", "values": {"formation energy": -0.156}, "volume_above_measured_percent": 1.7, "magnetic_order": "ferromagnetic"}, {"method": "optB86b-vdW", "program": "VASP 6.6.1", "values": {"formation energy": -0.115}, "volume_above_measured_percent": -2.9, "magnetic_order": "ferromagnetic"}, {"method": "optB88-vdW", "program": "VASP 6.6.1", "values": {"formation energy": -0.118}, "volume_above_measured_percent": -1.4, "magnetic_order": "ferromagnetic"}, {"method": "PBE+D3", "program": "our DFT code", "values": {"formation energy": -0.108}, "volume_above_measured_percent": -5.3, "magnetic_order": "ferromagnetic", "vCPU_hours": 0.099, "longest_run": "Our DFT code, PBE+D3 single point (16 atoms, 216 k-points, spin-polarised, light settings): 13 s on 4 vCPUs (AMD EPYC)"}, {"method": "rev-vdW-DF2", "program": "VASP 6.6.1", "values": {"formation energy": -0.114}, "volume_above_measured_percent": -2.7, "magnetic_order": "ferromagnetic"}, {"method": "revPBE+D3", "program": "our DFT code", "values": {"formation energy": -0.102}, "volume_above_measured_percent": -7.0, "magnetic_order": "ferromagnetic", "vCPU_hours": 0.13, "longest_run": "Our DFT code, revPBE+D3 relaxation (8 atoms, 392 k-points, spin-polarised, 6 steps): 11 s on 4 vCPUs (AMD EPYC)"}, {"method": "rVV10", "program": "VASP 6.6.1", "values": {"formation energy": -0.101}, "volume_above_measured_percent": -0.4, "magnetic_order": "ferromagnetic"}, {"method": "vdW-DF-cx", "program": "VASP 6.6.1", "values": {"formation energy": -0.11}, "volume_above_measured_percent": -4.0, "magnetic_order": "ferromagnetic", "notes_on_the_results": {"notes": ["Its formation energy is from fcc Cu (space group Fm-3m), antiferromagnetic fcc Mn (space group Fm-3m, not its usual form) and fcc Al (space group Fm-3m)."]}}, {"method": "vdW-DF2", "program": "VASP 6.6.1", "values": {"formation energy": -0.11}, "volume_above_measured_percent": 5.8, "magnetic_order": "ferromagnetic"}, {"method": "vdW-DF3-opt2", "program": "VASP 6.6.1", "values": {"formation energy": -0.11}, "volume_above_measured_percent": -3.1, "magnetic_order": "ferromagnetic", "notes_on_the_results": {"notes": ["Its formation energy is from fcc Cu (space group Fm-3m), antiferromagnetic fcc Mn (space group Fm-3m, not its usual form) and fcc Al (space group Fm-3m)."]}}, {"method": "BEEF-vdW, with its ensemble's spread", "program": "VASP 6.6.1", "relaxed_again_from": "r²SCAN", "magnetic_order_of_its_ground_state": "ferromagnetic", "uncertainty_of_the_calculation": {"formation energy": 0.06}, "values": {"formation energy": -0.156}}], "meta-GGAs": [{"method": "LAK", "program": "VASP 6.6.1", "values": {"formation energy": -0.212}, "volume_above_measured_percent": 2.7, "magnetic_order": "ferromagnetic"}, {"method": "MS2", "program": "VASP 6.6.1", "notes": ["In our tests on magnetic metals, MS2's runs in VASP on one structure settled in states up to 0.17 eV per atom apart."], "values": {"formation energy": -0.188}, "volume_above_measured_percent": -3.8, "magnetic_order": "ferromagnetic", "notes_on_the_results": {"notes": ["Its formation energy is from fcc Cu (space group Fm-3m), antiferromagnetic distorted δ-Mn (space group I4/mmm, not its usual form) and fcc Al (space group Fm-3m)."]}}, {"method": "revTPSS", "program": "VASP 6.6.1", "notes": ["In our tests this functional took one or more elements, which it isn't run on, to energies that seem too low by over 0.1 eV per atom. A compound could do the same."], "values": {"formation energy": -0.135}, "volume_above_measured_percent": -4.7, "magnetic_order": "ferromagnetic"}, {"method": "r²SCAN", "program": "our DFT code", "values": {"formation energy": -0.227, "cohesive energy": 3.88}, "volume_above_measured_percent": -2.2, "magnetic_order": "ferromagnetic", "vCPU_hours": 0.43, "longest_run": "Our DFT code, r²SCAN relaxation (8 atoms, 392 k-points, spin-polarised, 5 steps): 18 s on 16 vCPUs (AMD EPYC)", "notes_on_the_results": {"notes": ["Its formation energy is from fcc Cu (space group Fm-3m), antiferromagnetic δ-Mn (space group Im-3m, lower in r²SCAN than its usual form) and fcc Al (space group Fm-3m)."]}}, {"method": "r²SCAN", "program": "VASP 6.6.1", "values": {"formation energy": -0.227, "cohesive energy": 3.88}, "volume_above_measured_percent": -2.3, "magnetic_order": "ferromagnetic", "notes_on_the_results": {"notes": ["Its formation energy is from fcc Cu (space group Fm-3m), antiferromagnetic δ-Mn (space group Im-3m, lower in r²SCAN than its usual form) and fcc Al (space group Fm-3m)."]}}, {"method": "r²SCAN", "program": "ABINIT 10.8.3", "values": {"formation energy": -0.229}, "volume_above_measured_percent": -1.9, "magnetic_order": "ferromagnetic, undecided", "notes_on_the_results": {"notes": ["Its formation energy is from fcc Cu (space group Fm-3m), antiferromagnetic δ-Mn (space group Im-3m, lower in r²SCAN than its usual form) and fcc Al (space group Fm-3m)."]}}, {"method": "r²SCAN+D3", "program": "our DFT code", "values": {"formation energy": -0.222}, "volume_above_measured_percent": -4.1, "magnetic_order": "ferromagnetic", "vCPU_hours": 0.42, "longest_run": "Our DFT code, r²SCAN+D3 single point (8 atoms, 864 k-points, spin-polarised): 24 s on 4 vCPUs (AMD EPYC)"}, {"method": "r²SCAN+D4", "program": "our DFT code", "values": {"formation energy": -0.225}, "volume_above_measured_percent": -3.4, "magnetic_order": "ferromagnetic", "vCPU_hours": 0.49, "longest_run": "Our DFT code, r²SCAN+D4 relaxation (16 atoms, 432 k-points, spin-polarised, 5 steps): 23 s on 16 vCPUs (AMD EPYC)"}, {"method": "r²SCAN+rVV10", "program": "our DFT code", "values": {"formation energy": -0.224, "cohesive energy": 4.09}, "volume_above_measured_percent": -3.2, "magnetic_order": "ferromagnetic", "vCPU_hours": 0.59, "longest_run": "Our DFT code, r²SCAN+rVV10 relaxation (4 atoms, 16×16×16 k-mesh, spin-polarised, 4 steps): 31 s on 16 vCPUs (Intel Xeon)", "notes_on_the_results": {"notes": ["Its formation energy is from fcc Cu (space group Fm-3m), antiferromagnetic δ-Mn (space group Im-3m, lower in r²SCAN+rVV10 than its usual form) and fcc Al (space group Fm-3m)."]}}, {"method": "SCAN", "program": "VASP 6.6.1", "values": {"formation energy": -0.269}, "volume_above_measured_percent": -4.0, "magnetic_order": "ferromagnetic"}], "hybrid functionals": [{"method": "B3LYP", "program": "our DFT code", "values": {"formation energy": -0.213}, "volume_above_measured_percent": 4.3, "magnetic_order": "ferromagnetic, undecided", "vCPU_hours": 9.5, "longest_run": "Our DFT code, B3LYP relaxation (8 atoms, 216 k-points, spin-polarised, 5 steps): 18 min on 16 vCPUs (AMD EPYC)"}, {"method": "HSE06", "program": "our DFT code", "values": {"formation energy": -0.209}, "volume_above_measured_percent": 3.4, "magnetic_order": "ferromagnetic, undecided", "vCPU_hours": 5.1, "longest_run": "Our DFT code, HSE06 relaxation (8 atoms, 216 k-points, spin-polarised, 5 steps): 7.4 min on 16 vCPUs (Intel Xeon)"}, {"method": "HSEsol", "program": "our DFT code", "values": {"formation energy": -0.221}, "volume_above_measured_percent": -0.2, "magnetic_order": "ferromagnetic, undecided", "vCPU_hours": 3.8, "longest_run": "Our DFT code, HSEsol relaxation (8 atoms, 216 k-points, spin-polarised, 4 steps): 4.5 min on 16 vCPUs (AMD EPYC)"}, {"method": "PBE0", "program": "our DFT code", "values": {"formation energy": -0.22}, "volume_above_measured_percent": 3.1, "magnetic_order": "ferromagnetic, undecided", "vCPU_hours": 6.1, "longest_run": "Our DFT code, PBE0 relaxation (8 atoms, 216 k-points, spin-polarised, 5 steps): 9.2 min on 16 vCPUs (Intel Xeon)"}, {"method": "r²SCAN0", "program": "our DFT code", "values": {"formation energy": -0.229}, "volume_above_measured_percent": 2.5, "magnetic_order": "antiferromagnetic, undecided", "vCPU_hours": 4.6, "longest_run": "Our DFT code, r²SCAN0 relaxation (8 atoms, 216 k-points, spin-polarised, 6 steps): 6.4 min on 16 vCPUs (AMD EPYC)"}, {"method": "r²SCANh", "program": "our DFT code", "values": {"formation energy": -0.226}, "volume_above_measured_percent": -1.4, "magnetic_order": "ferromagnetic, undecided", "vCPU_hours": 3.9, "longest_run": "Our DFT code, r²SCANh relaxation (8 atoms, 216 k-points, spin-polarised, 4 steps): 4.0 min on 16 vCPUs (AMD EPYC)"}]}, "without_a_value": [{"methods": ["PBE+U in our DFT code"], "why": "Our set-up doesn't run it: PBE+U's Hubbard U and elements' energies were fitted to oxides, and don't hold in an alloy."}, {"methods": ["r²SCAN-L in VASP"], "why": "Our set-up doesn't run it."}, {"methods": ["OFR2 in VASP"], "why": "It gave no result. The electrons settled in another state when the bands were calculated."}, {"methods": ["AFQMC on cohesion, on r²SCAN in our DFT code"], "why": "Our set-up doesn't run it: As it's set up here, AFQMC walks closed shells at one k-point, so it takes only an insulator without moments, and this crystal isn't one."}, {"methods": ["diffusion Monte Carlo on cohesion, on r²SCAN in our DFT code"], "why": "Our set-up doesn't run it: As it's set up here, diffusion Monte Carlo takes only an insulator without moments, and this crystal isn't one."}, {"methods": ["the RPA on formation and cohesion, on r²SCAN in our DFT code"], "why": "It gave no result. r²SCAN's electrons, on which the RPA rests, did not reach self-consistency."}], "notes_on_the_results": {"notes_on_several_methods": [{"methods": ["BLYP", "PBE", "PBEsol", "revPBE", "RPBE", "BEEF-vdW"], "note": "Its formation energy is from fcc Cu (space group Fm-3m), α-Mn (space group I-43m, taken as ferrimagnetic, unlike the real metal) and fcc Al (space group Fm-3m)."}, {"methods": ["optB86b-vdW", "optB88-vdW", "PBE+D3", "rev-vdW-DF2", "revPBE+D3", "rVV10", "vdW-DF2", "revTPSS"], "note": "Its formation energy is from fcc Cu (space group Fm-3m), antiferromagnetic γ-Mn (space group I4/mmm, not its usual form) and fcc Al (space group Fm-3m)."}, {"methods": ["LAK", "r²SCAN+D3", "r²SCAN+D4", "SCAN", "B3LYP", "HSE06", "HSEsol", "PBE0", "r²SCAN0", "r²SCANh"], "note": "Its formation energy is from fcc Cu (space group Fm-3m), antiferromagnetic δ-Mn (space group Im-3m, not its usual form) and fcc Al (space group Fm-3m)."}]}}